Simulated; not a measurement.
{"formula": "Mg2Ti2Ir3", "space_group": "R-3m", "property": "relaxed structure and formation energy", "method": {"name": "r²SCAN", "program": "dft", "known_error": "On alloys and other crystals with few anions or none in our tests, it missed measured formation enthalpies by 0.05 eV per atom and volumes by 1.5% on average. Its competing phases and elements may have used any of our builds. Put on one zero, their energies agreed within 0.13 meV per atom in nine of ten, but about one magnetic run in fifty ended in another state."}, "notes": ["A learned potential took the relaxation's first steps, and DFT finished it. No distortion of lower symmetry was looked for, except any that an order of spins or orbitals brings, so the crystal may be unstable against one.", "The values with spin–orbit coupling rest on a further run, with no atom moved. All the others leave it out.", "The hull is built from a list of measured and predicted phases of these elements, in the same method. Most of those were relaxed by a learned potential and then loosely by DFT, which in a few left the potential's cell as it was.", "In our tests the cohesive energies of 22 transition metals missed by 0.4 eV per atom on average, and a compound carries its elements' errors in proportion.", "The states at the Fermi level are averaged over about 0.1 eV.", "A label such as Ir1 counts that element's sites, in the structure's order.", "The formation energy is relative to hcp Mg, ω-Ti (lower in r²SCAN than its usual form) and fcc Ir.", "Our list of phases has no other structure of this formula, so none was compared."], "values": {"formation_energy_eV_per_atom": -0.693, "energy_above_hull_meV_per_atom": 78, "cohesive_energy_eV_per_atom": 5.57, "band_gap_eV": 0.0, "states_at_fermi_level_per_eV_per_atom": 0.56, "unenhanced_sommerfeld_coefficient_mJ_per_K2_per_mol_of_atoms": 1.33, "density_g_per_cm3": 10.24, "volume_Å3_per_atom": 16.71, "magnetic_order": "none", "formation_energy_with_spin_orbit_eV_per_atom": -0.684, "band_gap_with_spin_orbit_eV": 0.0, "states_at_fermi_level_with_spin_orbit_per_eV_per_atom": 0.64, "dimensions_of_bonding": 3, "is_polar": false, "nearest_neighbours_Å": {"Ti–Ir": 2.55, "Mg–Ir": 2.76}, "neighbours": {"Mg": "5 Ir (1 at 2.76, 1 at 2.77 and 3 at 2.81 Å), 3 Mg at 2.95 Å and 3 Ti at 3.08 Å", "Ti": "7 Ir (1 at 2.55, 3 at 2.58 and 3 at 2.72 Å), 3 Mg at 3.08 Å and 3 Ti at 3.24 Å", "Ir1": "6 Ti at 2.72 Å, 2 Mg at 2.77 Å and 6 Ir at 2.96 Å", "Ir2": "4 Ti (1 at 2.55 and 3 at 2.58 Å), 4 Mg (1 at 2.76 and 3 at 2.81 Å) and 3 Ir at 2.96 Å"}, "lowest_mixture_of_other_formulas": [{"formula": "Mg3TiIr2", "space_group": "Fd-3m", "share_of_atoms": 0.429, "formation_energy_eV_per_atom": -0.586, "structure_is_by_analogy": true}, {"formula": "TiIr", "space_group": "Cmmm", "share_of_atoms": 0.286, "formation_energy_eV_per_atom": -0.957, "structure_is_from": "OQMD"}, {"formula": "MgTiIr2", "space_group": "Fm-3m", "share_of_atoms": 0.286, "formation_energy_eV_per_atom": -0.861, "structure_is_from": "the Materials Project"}], "energy_above_that_mixture_meV_per_atom": 78}, "structure": {"cell": {"a": 4.37, "c": 21.213}, "sites": [["Mg", "6c", 0, 0, 0.1308], ["Ti", "6c", 0, 0, 0.3811], ["Ir", "3a", 0, 0, 0], ["Ir", "6c", 0, 0, 0.2608]], "relaxed_in": "r²SCAN", "before_relaxation": {"source": "a calculated one from the Alexandria database", "space_group": "R-3m", "cell": {"a": 4.398, "c": 21.355}, "sites": [["Mg", "6c", 0, 0, 0.1308], ["Ti", "6c", 0, 0, 0.3812], ["Ir", "3a", 0, 0, 0], ["Ir", "6c", 0, 0, 0.2608]]}}, "notes_on_the_results": {"notes": ["No lower state came from starting with parallel or opposed spins."]}, "run_times": {"relaxation_and_ground_state": ["The learned potential PET-MAD, first guess at the structure, which DFT may not use (7 atoms): 14 s on 4 vCPUs (AMD EPYC).", "r²SCAN single point, 9 runs: from 6 s (7 atoms, 256 k-points, light settings) to 25 s (14 atoms, 128 k-points, spin-polarised, light settings) on 4 vCPUs (Intel Xeon), summing to 2.3 min.", "r²SCAN single point, 2 runs (14 atoms, 128 k-points, spin-polarised, light settings): 14 to 25 s each on 16 vCPUs (Intel Xeon).", "r²SCAN relaxation (7 atoms, 392 k-points, 5 steps): 24 s on 4 vCPUs (Intel Xeon).", "r²SCAN single point with band energies (7 atoms, 392 k-points, bands at 213 k-points): 31 s on 4 vCPUs (Intel Xeon).", "r²SCAN single point with density of states (7 atoms, 196 k-points, 1,568-point k-mesh for the density of states): 21 s on 4 vCPUs (Intel Xeon).", "r²SCAN+SOC single point with density of states (7 atoms, 196 k-points, 1,568-point k-mesh for the density of states): 27 s on 16 vCPUs (Intel Xeon).", "Together these used 33 vCPU-minutes."]}}